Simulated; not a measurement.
{"formula": "TlPt2Se3", "space_group": "P-3m1", "property": "Seebeck coefficient against doping and temperature", "of": {"carriers": "electrons"}, "method": {"name": "Boltzmann equation at a constant relaxation time, on r²SCAN's bands with spin–orbit coupling", "program": "The DFT code and BoltzTraP2 26.3.1", "known_error": "In our tests on 18 doped crystals with gaps under 1 eV in r²SCAN, it missed 76 measured coefficients by 24 μV/K in the median, and nine in ten by under 100."}, "notes": ["BoltzTraP2 interpolated the bands from 373 k-points that symmetry leaves distinct, and misses further points near the edges by about 2 meV.", "Each mass is that of one parabolic band with as many electrons and the same conductivity or Seebeck coefficient. Those are of the electrons alone, and count the undoped crystal's own among them.", "The values without an axis are for grains of all orientations side by side.", "While one sign of carrier conducts, the coefficient depends on how the relaxation time changes with energy, and not on its length. The second set of values has scattering in proportion to the density of states, which in doped crystals missed measurements by more, nearly always falling short, and sometimes had the wrong sign.", "The highest power factor is sought among the dopings of 10¹⁷ to 10²¹ per cm³ that give the coefficient the carriers' own sign, and leave the Fermi level within 0.5 eV of the gap.", "Doping only moves the Fermi level in the static crystal's bands, which is crude at 10²¹ per cm³. Phonon drag and polarons are left out, and whether the crystal can be so doped or so heated isn't calculated."], "caution": "Some of these results are doubtful; see the notes after them.", "structure": {"cell": {"a": 7.465, "c": 6.019}, "sites": [["Tl", "2d", "1/3", "2/3", 0.3448], ["Pt", "1a", 0, 0, 0], ["Pt", "3e", 0.5, 0, 0], ["Se", "6i", 0.1695, 0.8305, 0.7916]], "relaxed_in": "r²SCAN", "starting_structure": "a calculated one from the Materials Project"}, "values": {"net_doping_per_cm3": [1e+18, 1e+19, 1e+20, 1e+21], "seebeck_coefficient_microvolt_per_K": {"300 K": [-562, -367, -187, -60], "600 K": [-609, -468, -275, -106], "900 K": [-43, -374, -321, -137]}, "seebeck_coefficient_with_scattering_by_density_of_states_microvolt_per_K": {"300 K": [-450, -259, -103, -21], "600 K": [-480, -379, -193, -59], "900 K": [101, -242, -252, -92]}, "seebeck_coefficient_by_axis_microvolt_per_K": {"a": {"300 K": [-552, -357, -179, -62], "600 K": [-620, -465, -273, -111], "900 K": [-120, -405, -324, -144]}, "c": {"300 K": [-583, -386, -201, -57], "600 K": [-591, -473, -279, -97], "900 K": [55, -325, -315, -126]}}, "conductivity_over_relaxation_time_1e18_per_ohm_m_s": {"300 K": [0.072, 0.72, 6.9, 46], "600 K": [0.059, 0.55, 5.3, 40], "900 K": [0.35, 0.55, 4.3, 35]}, "conductivity_over_relaxation_time_by_axis_1e18_per_ohm_m_s": {"a": {"300 K": [0.072, 0.72, 6.7, 41], "600 K": [0.055, 0.52, 5.0, 37], "900 K": [0.3, 0.51, 4.0, 33]}, "c": {"300 K": [0.07, 0.71, 7.3, 55], "600 K": [0.066, 0.61, 5.9, 46], "900 K": [0.47, 0.64, 4.7, 38]}}, "undoped_seebeck_coefficient_microvolt_per_K": {"600 K": 56, "900 K": 22}, "undoped_seebeck_coefficient_with_scattering_by_density_of_states_microvolt_per_K": {"600 K": 264, "900 K": 150}, "undoped_seebeck_coefficient_by_axis_microvolt_per_K": {"a": {"600 K": -62, "900 K": -55}, "c": {"600 K": 194, "900 K": 117}}, "undoped_conductivity_over_relaxation_time_1e18_per_ohm_m_s": {"600 K": 0.022, "900 K": 0.36}, "undoped_conductivity_over_relaxation_time_by_axis_1e18_per_ohm_m_s": {"a": {"600 K": 0.017, "900 K": 0.29}, "c": {"600 K": 0.03, "900 K": 0.48}}, "undoped_carriers_of_each_sign_per_cm3": {"600 K": 1.8e+17, "900 K": 3.8e+18}, "fermi_level_above_the_conduction_band_bottom_eV": {"300 K": [-0.09, -0.03, 0.04, 0.17], "600 K": [-0.26, -0.14, -0.02, 0.15], "900 K": [-0.34, -0.27, -0.1, 0.12]}, "conductivity_mass_in_electron_masses": {"300 K": [0.39, 0.39, 0.41, 0.62], "600 K": [0.51, 0.51, 0.53, 0.7], "900 K": [0.65, 0.65, 0.66, 0.81]}, "seebeck_mass_in_electron_masses": {"300 K": [1.7, 1.7, 1.8, 2.0], "600 K": [1.9, 1.9, 1.9, 1.9], "900 K": [1.9, 1.9, 1.9, 1.8]}, "highest_power_factor_over_relaxation_time_1e10_W_per_m_K2_s": {"300 K": 26, "600 K": 54, "900 K": 71}, "doping_at_that_power_factor_per_cm3": {"300 K": 2e+20, "600 K": 4e+20, "900 K": 6e+20}, "seebeck_coefficient_at_that_power_factor_microvolt_per_K": {"300 K": -143, "600 K": -166, "900 K": -178}, "gap_of_these_bands_eV": 0.67}, "ground_state": {"method": "r²SCAN", "program": "dft", "energy_above_hull_meV_per_atom": 0, "magnetic_order": "none"}, "notes_on_the_results": {"notes": ["The undoped crystal's own electrons and holes change the coefficient by 10 μV/K or more up to 10¹⁸ per cm³ at 600 K and up to 10¹⁹ at 900 K, and the second set's often at heavier doping and lower temperature too. Those values hang on the gap, and on giving electrons and holes the same relaxation time. r²SCAN usually makes a gap too narrow. HSE06 gives these bands a gap of 0.92 eV.", "The bands have a gap of 0.67 eV, against a gap of 0.70 eV without spin–orbit coupling.", "Within 0.3 eV of their bottom, the conduction bands have minima at H (2 valleys), at a point near k = (0, 0.42, 0.08) (6 valleys, 0.02 eV higher), at a point near k = (0.37, 0, 0.43) (6 valleys, 0.06 eV higher) and at a point near k = (0.45, 0.1, 0.5) (6 valleys, 0.30 eV higher). Here k is in the reciprocal axes of the conventional cell. Valleys with a barrier of under 15 meV between them count as one.", "The undoped values hang on the gap, and the coefficient above all on the assumption that electrons and holes have the same relaxation time. At 300 K the gap is too wide for the sums to give them.", "The remaining notes are on the crystal's structure and ground state.", "Without spin–orbit coupling, a narrow gap in r²SCAN of a compound of Sb, Te, Hg or Tl can be too wide as well as too narrow."]}, "run_times": {"this_property": ["r²SCAN+SOC single point with band energies, 5 runs (12 atoms, 80 k-points): from 8 s (bands at 15 k-points) to 95 s (bands at 134 k-points) on 16 vCPUs, summing to 4.2 min.", "BoltzTraP2, band interpolation and Boltzmann transport (12 atoms, 10 bands, 373 irreducible k-points): 12 s on 4 vCPUs (Intel Xeon).", "BoltzTraP2, band interpolation and search for valleys (12 atoms, 10 bands, 373 irreducible k-points): 9 s on 4 vCPUs (Intel Xeon).", "Together these used 69 vCPU-minutes."]}}